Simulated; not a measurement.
{"formula": "Sr4CoTaO8", "space_group": "Cmmm", "property": "dielectric response", "method": {"name": "r²SCAN+U (U = 2.3 eV on Co) perturbation theory, at 0 K", "program": "dft", "known_error": "In our tests against measurements, in r²SCAN without a U, electronic permittivities under 5, in transition metals' compounds, were typically 10% off (4 crystals), and static ones under 20 were 4% off (85, mostly measured at room temperature)."}, "notes": ["The indices and the reflectance, at normal incidence, hold well below the gap and above the vibrations, and the polarisability is by Clausius and Mossotti's relation. A single permittivity is a mean over directions, and the single index and the reflectance follow from the mean electronic permittivity. The principal indices are listed lowest first, and the birefringence is their spread.", "Tensors have x along a and y in the plane of a and b, and a Born tensor is that of the atom at its site's listed position, with a row for each direction of the field. An element's sites are numbered in the structure's order.", "The listed frequencies are harmonic, at Γ and transverse, with each degenerate set given once. Stability away from Γ wasn't calculated.", "The values leave out spin–orbit coupling.", "The remaining notes are on the crystal's structure and ground state.", "In a compound of low-spin Fe, Co or Ni without moments, the gap in r²SCAN+U can be too wide as well as too narrow."], "values": {"static_permittivity": 15.7, "electronic_permittivity": 4.44, "ionic_permittivity": 11.3, "refractive_index": 2.11, "principal_refractive_indices": [2.09, 2.113, 2.117], "birefringence": 0.026, "reflectance_below_the_gap": 0.127, "electronic_polarisability_Å3_per_formula_unit": 24.0, "static_permittivity_tensor": [[17.3, 0, 0], [0, 13.2, 0], [0, 0, 16.7]], "electronic_permittivity_tensor": [[4.48, 0, 0], [0, 4.37, 0], [0, 0, 4.47]], "born_charges_e": [{"site": "Sr1", "mean": 2.49, "tensor": [[2.34, 0, 0], [0, 2.73, 0], [0, 0, 2.4]]}, {"site": "Sr2", "mean": 2.48, "tensor": [[2.44, 0, 0], [0, 2.63, 0], [0, 0, 2.38]]}, {"site": "Co", "mean": 2.67, "tensor": [[2.84, 0, 0], [0, 2.31, 0], [0, 0, 2.85]]}, {"site": "Ta", "mean": 6.83, "tensor": [[7.47, 0, 0], [0, 5.67, 0], [0, 0, 7.34]]}, {"site": "O1", "mean": -2.23, "tensor": [[-1.83, 0, 0], [0, -3.06, 0], [0, 0, -1.81]]}, {"site": "O2", "mean": -2.51, "tensor": [[-1.91, 0, 0], [0, -3.67, 0], [0, 0, -1.94]]}, {"site": "O3", "mean": -2.49, "tensor": [[-3.09, 0, -1.47], [0, -1.31, 0], [-1.49, 0, -3.06]]}], "infrared_active_frequencies_cm-1": [104, 123, 143, 160, 164, 187, 230, 231, 249, 260, 273, 343, 357, 409, 421, 423, 437, 510, 633, 635], "permittivity_that_each_adds": [0.15, 0.36, 0.0, 2.04, 1.57, 0.53, 0.88, 0.26, 0.98, 0.7, 0.09, 0.43, 0.43, 1.36, 0.23, 0.19, 0.0, 0.17, 0.47, 0.46], "other_optical_frequencies_cm-1": [105, 111, 137, 138, 141, 159, 168, 208, 217, 273, 275, 346, 409, 415, 463, 489, 601, 729, 867], "highest_polar_longitudinal_frequency_cm-1": 761}, "structure": {"cell": {"a": 5.462, "b": 12.661, "c": 5.445}, "sites": [["Sr", "4i", 0, 0.3514, 0], ["Sr", "4j", 0, 0.1443, 0.5], ["Co", "2a", 0, 0, 0], ["Ta", "2c", 0.5, 0, 0.5], ["O", "4i", 0, 0.1575, 0], ["O", "4j", 0, 0.3403, 0.5], ["O", "8o", 0.2468, 0, 0.247]], "relaxed_in": "r²SCAN+U (U = 2.3 eV on Co)", "starting_structure": "a calculated one, made by putting other elements into a structure from the Materials Project or the Crystallography Open Database and relaxing it with the learned potential PET-OMat"}, "ground_state": {"method": "r²SCAN+U", "program": "dft", "energy_above_hull_meV_per_atom": 0, "magnetic_order": "none"}, "notes_on_the_results": {"notes": ["Of the 11.3 that the ions add to the mean permittivity, 2.04 comes from the vibration at 160 cm⁻¹ (kinetic energy 61% Sr and 21% O), 1.57 from that at 164 cm⁻¹ (69% Sr and 18% O) and 1.36 from that at 409 cm⁻¹ (57% O and 39% Co). The lowest vibration that adds 0.1 or more is at 104 cm⁻¹ (82% Sr and 17% Ta), and adds 0.15. The polar vibrations' mean frequency, weighted by what each adds and taken over inverse squares, is 209 cm⁻¹.", "The lowest optical vibration's kinetic energy is 82% Sr and 17% Ta, and the highest one's 100% O.", "The structure's symmetry forbids piezoelectricity."]}, "run_times": {"this_property": ["r²SCAN+U DFPT Γ-point phonons, permittivity and Born charges with their ground state (14 atoms, 96 k-points, further k-points of its own for the field's response): 45 s on 16 vCPUs (AMD EPYC)."]}}